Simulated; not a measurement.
{"formula": "GaCl3", "space_group": "C2/m", "property": "relaxed structure and ground state", "method": {"name": "r²SCAN", "program": "ABINIT 10.8.3", "in_general": "The crystal is relaxed with density functional theory in ABINIT, a plane-wave PAW code, using r²SCAN, a meta-GGA functional, with spin. DFT starts from a learned potential's guess (PET-MAD or PET-OMat) where that lies near the starting structure, and from the starting structure too where the guess goes far. A few collinear magnetic orders are tried wherever a moment survives, and the relaxation keeps the starting symmetry unless such an order lowers it. All this is at 0 K, for perfectly ordered crystals, without zero-point energy, spin–orbit coupling, a Hubbard U or long-range dispersion forces. ABINIT's PAW files are the JTH set, which was made with PBE."}, "values": {"volume_Å3_per_atom": 32.03, "density_g_per_cm3": 2.28, "formation_energy_eV_per_atom": -1.308, "band_gap_eV": 4.81, "least_direct_gap_eV": 4.84, "magnetic_order": "none"}, "structure": {"cell": {"a": 12.616, "b": 6.997, "c": 7.249, "beta": 126.79}, "sites": [["Ga", "4i", 0.1555, 0, 0.2246], ["Cl", "4g", 0, 0.2337, 0], ["Cl", "4i", 0.1968, 0, 0.555], ["Cl", "4i", 0.3062, 0, 0.1807]], "relaxed_in": "r²SCAN", "starting_structure": "a measured one from the Crystallography Open Database", "before_relaxation": {"space_group": "C2/m", "cell": {"a": 11.948, "b": 6.855, "c": 7.05, "beta": 125.69}, "sites": [["Ga", "4i", 0.1587, 0, 0.23], ["Cl", "4g", 0, 0.2369, 0], ["Cl", "4i", 0.1924, 0, 0.5591], ["Cl", "4i", 0.3213, 0, 0.1953]]}}, "measured": ["Measured at an unlisted temperature: a = 11.948 Å, b = 6.855 Å, c = 7.050 Å and β = 125.69° (Zeitschrift für Kristallographie 219, 88, 2004; COD 8103997). The relaxed volume is 9.3% larger. In the measured cell, the relaxed fractional coordinates put every atom within 0.15 Å of its measured place."], "notes_on_the_results": {"notes": ["Relaxed GaCl₃: space group C2/m, 8 atoms in the primitive cell, 32.03 Å³ per atom, 2.28 g/cm³", "Neighbours: Ga has 4 Cl (1 at 2.11, 1 at 2.12 and 2 at 2.31 Å) [GaCl₄ tetrahedron, angles 90 to 122°]. Cl1 has 2 Ga at 2.31 Å (90° apart). Cl2 has 1 Ga at 2.12 Å. Cl3 has 1 Ga at 2.11 Å. The shortest Ga–Ga distance is 3.27 Å.", "The strongest bonds, judged by their lengths, form separate Ga₂Cl₆ groups, and the shortest contact between those is Cl–Cl at 3.71 Å.", "Formation energy: −1.308 eV per atom, from α-Ga (space group Cmce) and Cl₂ molecules.", "Magnetism: no moments survive from a start with parallel spins.", "Band gap (r²SCAN): 4.81 eV, indirect, from a point near k = (0.03, 0, −0.25) to Γ. At their nearest, the two edges' k-points lie 0.26 Å⁻¹ apart. The least direct gap is 4.84 eV, at Γ. Here k is in the reciprocal axes of the conventional cell."]}, "run_times": {"this_calculation": ["ABINIT, r²SCAN single point (8 atoms, 3×3×3 k-mesh, spin-polarised, light settings): 3.5 min on 16 vCPUs (AMD EPYC).", "The learned potential PET-OMat, finite-difference Hessian to precondition DFT's relaxation, 2 runs (8 atoms): 9 to 12 s each on 4 vCPUs (AMD EPYC).", "ABINIT, r²SCAN relaxation, 2 runs (8 atoms): 9.7 min (72 k-points, 4 steps) and 12 min (3×3×3 k-mesh, 9 steps) on 16 vCPUs (Intel Xeon).", "ABINIT, r²SCAN single point with band energies (8 atoms, 48 k-points, bands at 93 k-points): 3.1 min on 16 vCPUs (Intel Xeon).", "Together these used 7.6 vCPU-hours."]}}